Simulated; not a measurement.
{"formula": "WNi5Zn4", "space_group": "P4/mmm", "property": "electric field gradients and quadrupole couplings", "method": {"name": "r²SCAN", "program": "our DFT code", "known_error": "In our tests on 74 crystals, 83 quadrupole couplings of various elements lay typically 10% from the measured ones, and within 25% four times in five, though small ones can be far off."}, "notes": ["The gradients are for atoms at rest. Vzz is the tensor's principal value of largest size. A coupling is the size of eQVzz/h, for the isotope's tabulated quadrupole moment Q (Stone, IAEA, INDC(NDS)-0833, 2021). A site's number counts its element's sites in the structure's order.", "Spin–orbit coupling is left out, which can move the gradients at and beside W. In our tests it moved some heavy elements' by next to nothing, and Bi's in Bi₂Se₃ by over half.", "We haven't compared a gradient at W with measurement, so the known error doesn't cover it."], "caution": "Some of these results are doubtful; see the notes after them.", "structure": {"cell": {"a": 2.669, "c": 16.659}, "sites": [["W", "1a", 0, 0, 0], ["Ni", "1d", 0.5, 0.5, 0.5], ["Ni", "2h", 0.5, 0.5, 0.1091], ["Ni", "2h", 0.5, 0.5, 0.3053], ["Zn", "2g", 0, 0, 0.2085], ["Zn", "2g", 0, 0, 0.4029]], "relaxed_in": "r²SCAN", "starting_structure": "a calculated one from the Alexandria database"}, "values": {"sites": {"W": {"Vzz_1e21_V_per_m2": 4.06, "asymmetry": 0.0}, "Ni1": {"Vzz_1e21_V_per_m2": 2.33, "asymmetry": 0.0, "isotope": "61Ni", "quadrupole_coupling_size_MHz": 9.12, "highest_NQR_line_MHz": 4.56}, "Ni2": {"Vzz_1e21_V_per_m2": -0.09, "asymmetry": 0.0, "isotope": "61Ni", "quadrupole_coupling_size_MHz": 0.355, "highest_NQR_line_MHz": 0.177}, "Ni3": {"Vzz_1e21_V_per_m2": 1.97, "asymmetry": 0.0, "isotope": "61Ni", "quadrupole_coupling_size_MHz": 7.7, "highest_NQR_line_MHz": 3.85}, "Zn1": {"Vzz_1e21_V_per_m2": -0.85, "asymmetry": 0.0, "Vzz_axis": "along c", "isotope": "67Zn", "quadrupole_coupling_size_MHz": 2.51, "highest_NQR_line_MHz": 0.752}, "Zn2": {"Vzz_1e21_V_per_m2": -1.65, "asymmetry": 0.0, "Vzz_axis": "along c", "isotope": "67Zn", "quadrupole_coupling_size_MHz": 4.87, "highest_NQR_line_MHz": 1.46}}}, "ground_state": {"method": "r²SCAN", "program": "our DFT code", "energy_above_hull_meV_per_atom": 23, "magnetic_order": "none"}, "notes_on_the_results": {"notes": ["The gradient at Ni1, Ni2 and Ni3 is less sure than the known error says. In our repeats of gradients over 0.3 × 10²¹ V/m² that passed our other checks, our DFT code's and VASP's sizes differed by over a quarter at 17 of 48 sites of Ni and 12 of 44 of Ir, against 4% of all others.", "At W, Ni1, Ni2 and Ni3, a coarser mesh of k-points may change the gradient by up to a quarter, or by 0.04 × 10²¹ V/m² where it is small."]}, "run_times": {"this_property": ["Our DFT code, r²SCAN single point with electric field gradients, 2 runs (10 atoms): 16 s (1,734 k-points) and 26 s (3,456 k-points) on 16 vCPUs (AMD EPYC)."]}}